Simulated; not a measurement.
{"material": "amorphous SiO₂/largely crystalline HfO₂ with an oxide layer of 50% Ge and 50% Ra", "family": "dipole layers between amorphous silica and largely crystalline hafnia", "design": {"dopant": "Ra", "codopant": "Ge", "share": 50}, "added_cations_1e14_per_cm2": {"Ge": 3.63, "Ra": 3.63}, "method": "Learned potentials made this structure. NEP89 quenched the two films, and PET-MAD relaxed them, and then, with every mass set to 25 u, melted the middle of the stack at 5000 K, held it at 3200 K for 4.5 ps, cooled it to 1400 K in 9 ps and then to 100 K, and relaxed it. r²SCAN at 500 eV (PAW, Γ point, dipole correction) then relaxed it for up to 12 steps, towards 0.12 eV/Å. Atoms tagged 0 stayed where the potentials put them, and those tagged 2 moved as one body. The undoped stacks' and crystalline oxides' values were calculated beforehand in the DFT code, with the same PAW files. A threshold shift is the vacuum step of a blank, which is the same stack with a layer of HfO₂, less this stack's.", "check_against_measurements": "This method missed its check: for six elements, differences between mean shifts were 0.32 V off, where 0.25 was allowed and predicting no change gives 0.44. That supports a large change's direction, and not its size. The other quantities are unchecked. No measured shift was compared for Ge. No measured shift was compared for Ra.", "limits": "There is no silicon channel, gate metal or fixed charge, and the layer was put at the interface by hand. The potentials have no explicit long-range electrostatics. PET-MAD's energies favour large dipoles more than r²SCAN's do, so it probably exaggerates differences between layers. The slab's free faces can set its gap. The melt's height is fixed by an assumed volume for each oxide, which the added thickness mostly repeats.", "note": "This is one small glass. Its step scatters from glass to glass by 0.6 to 1.2 V, depending on the layer, so only the mean of many is a prediction. A state's shares are as the DFT code divides it among the atoms, and another division would give other shares.", "zero_of_the_shifts": "The blank only adds HfO₂ to HfO₂, which should shift nothing, yet its vacuum step lies 0.26 ± 0.05 V from that of the stack with no layer, for an unknown cause. So the zero of these shifts is unsure by about that much, and those from the blank were mostly more negative than the measured ones.", "threshold_shift_of_all_cells_V": {"mean": -0.895, "standard_error": 0.082, "cells": 118, "mean_from_the_stack_with_no_layer": -0.644}, "r2SCAN": {"vacuum_step_hafnia_less_silica_eV": -1.469, "slab_gap_eV": 2.39, "highest_filled_state_shares": {"O": 0.91, "Si": 0.03, "Hf": 0.0, "Ge": 0.0, "Ra": 0.06}, "lowest_empty_state_shares": {"O": 0.56, "Si": 0.0, "Hf": 0.05, "Ge": 0.36, "Ra": 0.02}, "threshold_shift_V": -0.12, "largest_force_left_eV_per_angstrom": 0.637, "dopants": {"Ge": {"effective_coordination_number": 3.91, "oxygen_bond_angstrom": 1.764, "share_of_its_oxygens_on_Si": 0.08, "share_of_its_oxygens_on_Hf": 0.69}, "Ra": {"effective_coordination_number": 4.59, "oxygen_bond_angstrom": 2.771, "share_of_its_oxygens_on_Si": 0.56, "share_of_its_oxygens_on_Hf": 0.39}}, "Si_O_Si_bridges": 46, "oxygens_on_one_Si": 5, "O_O_bonds": 0}, "structure_from_the_learned_potentials": {"cell_angstrom": [10.5, 10.5, 30.0], "elements": "O Si O O Si O O O O O O O Si Si O O Si Si O O Si O O O O O O Si Si O Si Si O Si Si Si O Si O O O Si Si O O O O O Si Si O O Si Si O O O O O O Si O O O O Si O O O O Si O O O O Hf O O Hf O O O O O O O Hf O O O O O O Hf O O O O Hf O O O Hf Hf O O Hf Hf O O O O O O O O Hf O Hf O Hf Hf O Hf O Hf O Hf O Hf Hf O Hf O O Hf O Hf Hf O O Hf O Hf Ge Ra O Ra O O O O Ge O O Ra Ge O O O Ra O Ge O", "tags": "11101010001001110000010010011111101100010101111100010010000101001011001012222211221111222121212211221211112221111112122212222121211121212221121111111111111111111111", "positions_angstrom": [[2.575, 5.842, 9.719], [1.56, 7.479, 12.339], [9.588, 2.409, 12.082], [10.174, 3.996, 5.435], [5.677, 1.778, 13.165], [6.128, 1.006, 5.913], [5.468, 1.249, 10.302], [4.032, 7.667, 8.536], [0.287, 7.834, 7.751], [8.171, 8.088, 8.1], [5.721, 1.924, 14.793], [9.475, 1.37, 5.826], [5.433, 10.312, 6.807], [3.543, 4.51, 9.714], [9.743, 8.595, 10.076], [9.082, 10.438, 11.91], [9.619, 8.668, 8.5], [2.504, 10.096, 7.068], [2.319, 4.42, 5.813], [2.261, 8.677, 6.266], [0.765, 8.012, 6.206], [6.922, 7.025, 10.199], [1.303, 0.606, 6.696], [10.314, 9.224, 5.595], [8.38, 7.897, 12.199], [5.412, 8.695, 6.489], [7.575, 3.194, 5.737], [4.372, 6.942, 13.223], [5.236, 10.385, 11.165], [5.033, 4.429, 10.318], [6.863, 7.949, 11.531], [8.449, 1.43, 11.571], [10.436, 4.416, 10.003], [4.936, 7.294, 7.232], [5.371, 4.5, 11.945], [1.403, 5.016, 10.477], [6.409, 2.52, 8.039], [6.594, 1.3, 9.1], [6.242, 6.45, 7.679], [2.403, 3.695, 10.632], [8.523, 5.543, 8.659], [9.533, 8.916, 11.617], [10.264, 0.127, 6.48], [7.976, 1.432, 9.983], [0.43, 8.767, 12.381], [4.917, 0.411, 12.692], [6.841, 4.89, 12.408], [6.629, 9.514, 11.151], [9.132, 2.937, 6.143], [0.816, 5.0, 6.067], [6.099, 10.469, 8.29], [2.032, 8.048, 10.663], [6.217, 2.586, 6.414], [9.75, 4.507, 8.532], [3.094, 7.876, 12.912], [9.269, 3.171, 7.747], [0.504, 5.069, 7.665], [4.152, 6.164, 6.355], [0.719, 6.55, 5.503], [4.163, 9.385, 10.595], [3.755, 4.588, 6.586], [0.945, 6.003, 11.659], [2.544, 9.824, 8.661], [3.454, 4.271, 8.15], [0.994, 6.898, 13.847], [7.463, 6.754, 8.672], [4.202, 5.542, 12.426], [7.208, 1.635, 12.637], [3.888, 0.28, 6.666], [4.923, 3.544, 6.087], [3.118, 8.606, 9.624], [9.679, 10.195, 7.943], [5.215, 0.708, 17.088], [2.788, 2.5, 22.545], [0.062, 2.492, 22.74], [4.192, 7.742, 23.035], [2.82, 0.743, 24.496], [8.072, 0.744, 24.497], [10.418, 4.399, 19.031], [6.624, 7.786, 20.522], [0.056, 5.988, 22.744], [8.066, 4.243, 24.511], [1.16, 6.177, 18.894], [5.342, 3.824, 16.954], [6.476, 2.437, 18.974], [3.983, 9.509, 19.092], [9.439, 4.239, 23.036], [2.816, 4.24, 24.506], [0.381, 0.737, 24.555], [10.051, 0.325, 16.851], [2.779, 5.986, 22.548], [10.027, 7.849, 17.007], [8.029, 5.986, 22.55], [7.767, 5.978, 20.406], [8.039, 2.502, 22.55], [0.062, 9.487, 22.736], [6.637, 0.708, 20.794], [3.904, 7.664, 20.873], [1.53, 2.491, 24.128], [8.069, 7.74, 24.501], [1.401, 7.756, 20.763], [5.627, 7.746, 24.565], [5.087, 7.674, 19.185], [10.474, 0.726, 19.025], [1.378, 0.828, 20.538], [9.172, 4.286, 20.857], [4.192, 4.243, 23.035], [6.781, 2.494, 24.132], [5.308, 9.491, 22.743], [0.554, 2.627, 15.217], [9.184, 0.694, 20.77], [7.619, 9.438, 16.127], [9.021, 9.469, 18.83], [3.958, 2.481, 18.949], [5.264, 8.132, 17.045], [0.377, 7.74, 24.56], [5.245, 4.192, 19.158], [5.632, 0.743, 24.558], [9.444, 7.738, 23.032], [5.625, 4.243, 24.564], [7.762, 9.53, 20.497], [4.198, 0.745, 23.031], [2.817, 7.739, 24.503], [6.776, 5.992, 24.135], [5.313, 2.495, 22.742], [7.902, 2.521, 20.425], [5.305, 5.994, 22.749], [2.486, 9.497, 20.446], [2.786, 9.49, 22.547], [2.546, 5.999, 20.427], [10.464, 7.727, 19.268], [4.488, 6.637, 14.794], [1.528, 9.487, 24.128], [9.382, 2.568, 18.94], [8.038, 9.49, 22.548], [2.583, 2.477, 20.424], [0.374, 4.238, 24.562], [9.449, 0.739, 23.03], [6.779, 9.491, 24.13], [3.886, 0.79, 20.933], [1.081, 9.425, 18.892], [1.525, 5.987, 24.132], [9.148, 7.775, 20.856], [5.188, 0.827, 19.374], [1.486, 2.774, 16.639], [0.23, 0.487, 14.119], [9.122, 5.976, 18.884], [9.388, 4.832, 12.874], [1.411, 1.955, 18.232], [4.93, 3.064, 12.583], [6.387, 5.968, 18.733], [3.891, 5.999, 18.873], [4.822, 2.315, 16.247], [6.487, 9.706, 18.745], [1.396, 4.127, 20.369], [2.026, 6.631, 16.042], [6.102, 9.643, 17.015], [6.66, 4.268, 20.63], [0.992, 4.338, 17.246], [3.924, 4.252, 20.841], [6.588, 6.019, 15.937], [5.788, 7.604, 12.683], [9.181, 9.345, 17.023], [3.107, 2.352, 15.958]]}, "structure_after_r2SCAN": {"cell_angstrom": [10.5, 10.5, 30.0], "elements": "O Si O O Si O O O O O O O Si Si O O Si Si O O Si O O O O O O Si Si O Si Si O Si Si Si O Si O O O Si Si O O O O O Si Si O O Si Si O O O O O O Si O O O O Si O O O O Si O O O O Hf O O Hf O O O O O O O Hf O O O O O O Hf O O O O Hf O O O Hf Hf O O Hf Hf O O O O O O O O Hf O Hf O Hf Hf O Hf O Hf O Hf O Hf Hf O Hf O O Hf O Hf Hf O O Hf O Hf Ge Ra O Ra O O O O Ge O O Ra Ge O O O Ra O Ge O", "tags": "11101010001001110000010010011111101100010101111100010010000101001011001012222211221111222121212211221211112221111112122212222121211121212221121111111111111111111111", "positions_angstrom": [[2.538, 5.846, 9.669], [1.518, 7.463, 12.353], [9.736, 2.501, 11.761], [10.174, 3.996, 5.435], [5.79, 1.916, 13.019], [6.128, 1.006, 5.913], [5.46, 1.279, 10.278], [4.032, 7.667, 8.536], [0.287, 7.834, 7.751], [8.171, 8.088, 8.1], [5.891, 2.201, 14.607], [9.475, 1.37, 5.826], [5.433, 10.312, 6.807], [3.544, 4.552, 9.706], [9.758, 8.63, 10.087], [9.214, 10.533, 11.857], [9.619, 8.668, 8.5], [2.504, 10.096, 7.068], [2.319, 4.42, 5.813], [2.261, 8.677, 6.266], [0.765, 8.012, 6.206], [6.929, 7.056, 10.191], [1.303, 0.606, 6.696], [10.314, 9.224, 5.595], [8.397, 7.989, 12.213], [5.412, 8.695, 6.489], [7.575, 3.194, 5.737], [4.377, 6.962, 13.161], [5.274, 10.414, 11.152], [5.059, 4.512, 10.242], [6.904, 7.992, 11.515], [8.556, 1.488, 11.463], [10.46, 4.375, 9.968], [4.936, 7.294, 7.232], [5.394, 4.578, 11.882], [1.373, 5.041, 10.446], [6.409, 2.52, 8.039], [6.594, 1.3, 9.1], [6.242, 6.45, 7.679], [2.409, 3.72, 10.666], [8.523, 5.543, 8.659], [9.586, 8.981, 11.649], [10.264, 0.127, 6.48], [8.001, 1.401, 9.905], [0.49, 8.832, 12.402], [4.985, 0.511, 12.664], [6.827, 4.947, 12.435], [6.654, 9.553, 11.109], [9.132, 2.937, 6.143], [0.816, 5.0, 6.067], [6.099, 10.469, 8.29], [2.064, 8.057, 10.665], [6.217, 2.586, 6.414], [9.75, 4.507, 8.532], [3.054, 7.876, 12.947], [9.269, 3.171, 7.747], [0.504, 5.069, 7.665], [4.152, 6.164, 6.355], [0.719, 6.55, 5.503], [4.14, 9.459, 10.611], [3.755, 4.588, 6.586], [0.878, 6.04, 11.581], [2.544, 9.824, 8.661], [3.454, 4.271, 8.15], [0.938, 6.785, 13.772], [7.463, 6.754, 8.672], [4.187, 5.608, 12.294], [7.296, 1.773, 12.461], [3.888, 0.28, 6.666], [4.923, 3.544, 6.087], [3.135, 8.615, 9.626], [9.679, 10.195, 7.943], [5.25, 1.048, 16.785], [2.871, 2.868, 22.147], [0.145, 2.86, 22.341], [4.275, 8.109, 22.637], [2.903, 1.111, 24.098], [8.155, 1.112, 24.098], [10.517, 4.749, 18.549], [6.723, 8.155, 20.142], [0.139, 6.356, 22.346], [8.149, 4.61, 24.112], [1.243, 6.516, 18.458], [5.465, 4.18, 16.638], [6.574, 2.792, 18.611], [4.063, 9.862, 18.717], [9.522, 4.607, 22.637], [2.899, 4.608, 24.107], [0.464, 1.105, 24.156], [10.126, 0.775, 16.537], [2.862, 6.354, 22.15], [10.11, 8.256, 16.64], [8.112, 6.354, 22.151], [7.865, 6.338, 20.002], [8.122, 2.87, 22.151], [0.146, 9.854, 22.338], [6.739, 1.069, 20.432], [3.996, 8.017, 20.484], [1.613, 2.859, 23.729], [8.152, 8.107, 24.102], [1.488, 8.098, 20.34], [5.71, 8.114, 24.167], [5.194, 8.033, 18.794], [10.561, 1.107, 18.597], [1.488, 1.205, 20.128], [9.272, 4.66, 20.467], [4.275, 4.611, 22.636], [6.864, 2.862, 23.734], [5.392, 9.859, 22.345], [0.723, 2.754, 14.617], [9.287, 1.063, 20.389], [7.703, 9.794, 15.782], [9.106, 9.828, 18.439], [4.056, 2.836, 18.557], [5.357, 8.506, 16.672], [0.46, 8.108, 24.162], [5.349, 4.566, 18.756], [5.715, 1.111, 24.159], [9.527, 8.105, 22.634], [5.708, 4.61, 24.165], [7.865, 9.896, 20.089], [4.281, 1.112, 22.633], [2.9, 8.107, 24.104], [6.859, 6.36, 23.737], [5.396, 2.863, 22.344], [8.006, 2.889, 20.032], [5.388, 6.362, 22.35], [2.562, 9.858, 20.039], [2.87, 9.858, 22.148], [2.628, 6.352, 20.009], [10.528, 8.091, 18.835], [4.554, 6.613, 14.699], [1.612, 9.855, 23.729], [9.459, 2.94, 18.558], [8.121, 9.858, 22.149], [2.676, 2.842, 20.015], [0.458, 4.606, 24.163], [9.532, 1.107, 22.631], [6.862, 9.859, 23.731], [3.978, 1.157, 20.551], [1.173, 9.788, 18.511], [1.608, 6.354, 23.733], [9.248, 8.13, 20.46], [5.293, 1.188, 19.012], [1.497, 3.016, 16.111], [1.54, 1.357, 12.46], [9.207, 6.318, 18.474], [9.606, 4.726, 13.197], [1.49, 2.323, 17.779], [4.904, 3.102, 12.402], [6.478, 6.334, 18.37], [3.971, 6.368, 18.475], [4.89, 2.684, 15.967], [6.571, 10.068, 18.392], [1.493, 4.478, 19.904], [2.192, 7.134, 15.868], [6.195, 10.018, 16.655], [6.757, 4.632, 20.245], [0.862, 4.576, 16.68], [4.01, 4.621, 20.452], [6.838, 6.406, 15.59], [5.774, 7.669, 12.619], [9.304, 9.78, 16.597], [3.2, 2.736, 15.562]]}, "run_times": ["melt and quench of 2 cells with the learned potential PET-MAD, 64 runs (164 atoms): 2,034 to 4,594 s each on 4 vCPUs (AMD EPYC, Intel Xeon).", "r²SCAN relaxation, 128 runs (164 atoms): 271 to 3,019 s each on 16 vCPUs (AMD EPYC, Intel Xeon).", "HSE06 single point, 4 runs (164 atoms): 438 to 837 s each on 16 vCPUs (AMD EPYC, Intel Xeon)."]}